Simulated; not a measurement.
{"material": "amorphous Hf₁O₁.₂₂N₀.₅₂ on monolayer MoS₂", "family": "amorphous insulators on monolayer channels", "design": {"channel": "MoS2", "host": "Hf", "guest": null, "share": 0.3, "nitrogen": 0.3}, "what": "one periodic stack of amorphous Hf₁O₁.₂₂N₀.₅₂ and monolayer MoS₂, with two interfaces", "formula": "Hf41Mo12H8N22O53S24", "method": "A stack is periodic, with one perfect trigonal prismatic sheet of 12 formula units between the two faces of a film of the insulator. The film was melted and quenched alone by the learned potential PET-MAD, with every mass set to 25 u, and four hydrogens on each face, which extra anions balance (two H₂O in an oxide). Restraints kept it within 21 Å, the anions apart, and each hydrogen on an anion near its face. That potential, with D3's dispersion, laid the sheet on the film and set the stack's height. Then r²SCAN+rVV10 relaxed its atoms for up to about eight steps at Γ, and r²SCAN at one other k-point lined up the sheet and the film's middle by the potentials at their atoms. The insulator's edges are medians over 6 cells of the glass alone, which PET-MAD quenched and r²SCAN relaxed. They are from PBE0 with 1/ε∞ of exact exchange, in one snapshot of PET-MAD's zero-point and 300 K vibrations. The sheet is cut from the 2H crystal, as r²SCAN+rVV10 relaxes that. Its edges are the free sheet's in HSE06, each moved as spin–orbit coupling moves r²SCAN's. The code is our DFT code, but for the crystal, the spin–orbit shifts and the glass's ε∞, which are VASP's.", "check_against_measurements": {"summary": "This method failed its check, against 20 barriers for holes by photoemission on MoS₂ and WS₂ of one or more layers. A change of insulator was 1.31 eV off (root mean square), where 0.5 was allowed and predicting no change gives 1.28. The values were 1.0 eV off, and the worst, one each of TiO₂ and ZnO, 2.5 eV. Three changes of channel on silica were 0.95 eV off, against 0.57. Six conduction edges by internal photoemission were from 0.4 eV too low to 1.4 eV too high. These figures are from before hydrogen was tethered to the anions in the melt. The channel's gap, which the barrier for electrons subtracts, is unchecked, as are the density, the permittivity and the bonds.", "properties": {}}, "caveats": ["The barriers rest on the dipoles of the film's faces, which the potential and the assumed amount of hydrogen set, and the standard errors leave that out. The potential feels no long-range field, and nothing keeps a film unpolarised. So a stack's barriers are for the film's middle, between faces whose own can differ by 2 eV. An insulator that is grown on a sheet may meet it quite differently, and its screening of the sheet's gap isn't included.", "A stack has a gap if r²SCAN gives it over 0.3 eV at its one k-point. The others are averaged in, and the mean is unsound if they are the majority.", "By our own rule, a cell is partly crystallised if its cations' strongest Bragg peak is over half a perfect crystal's. Glassy ones have 0.15 to 0.4 of it, and some lie between.", "The hybrid's gaps of these glasses can miss those of real films by about 2 eV either way. Silica's is 9.9 eV against a measured 8.9 (Afanas'ev and Stesmans, 2000).", "The quick quench leaves defects in some films, such as molecules of water, or silicon with under four anions."], "against_photoemission": "This very pair wasn't compared. In the check's HfO₂ on multilayer MoS₂, the barrier for holes is 0.19 eV above the median of 2 series of measurements (whose values span 0.2 eV). Nitrogen moves the valence edge, and this design may miss by another amount.", "this_stack": {"electron_barrier_ev": 2.086, "hole_barrier_ev": 0.135, "r2scan_gap_at_one_k_point_ev": 1.344}, "mean_of_all_stacks": {"electron_barrier_ev": 1.967, "hole_barrier_ev": 0.253, "percent_with_a_gap": 100.0}, "partly_crystallised": false, "strongest_bragg_peak_of_the_cations": 0.335, "closest_pair_across_without_hydrogen": {"atoms": "S–O", "angstrom": 3.17}, "hydrogens_on_no_anion": 0, "oxygens_with_two_or_more_hydrogens": 0, "quench_ps": 14.1, "structure_from_learned_potential": {"lattice_angstrom": [[11.0, 0.0, 0.0], [-5.5, 9.526, 0.0], [0.0, 0.0, 25.225]], "sites_fractional": [["Mo", 0.1698, 0.6649, 0.0617], ["S", 0.8349, 0.3313, 0.9995], ["S", 0.8351, 0.3311, 0.1228], ["Mo", 0.3343, 0.9981, 0.0614], ["S", 0.0044, 0.6669, 0.0011], ["S", 0.0021, 0.6649, 0.1233], ["Mo", 0.1681, 0.1643, 0.0609], ["S", 0.8345, 0.831, 0.0012], ["S", 0.8345, 0.8319, 0.1233], ["Mo", 0.335, 0.4987, 0.0605], ["S", 0.0012, 0.1643, 0.9993], ["S", 0.0021, 0.1657, 0.1227], ["Mo", 0.5016, 0.8317, 0.0614], ["S", 0.1682, 0.4986, 0.9994], ["S", 0.1685, 0.4974, 0.1227], ["Mo", 0.5014, 0.3309, 0.0607], ["S", 0.168, 0.9973, 0.9996], ["S", 0.1688, 0.9992, 0.1233], ["Mo", 0.6674, 0.6645, 0.0616], ["S", 0.334, 0.3306, 0.9993], ["S", 0.3366, 0.3337, 0.1213], ["Mo", 0.8349, 0.9985, 0.0615], ["S", 0.5024, 0.6663, 0.9995], ["S", 0.5008, 0.6647, 0.1228], ["Mo", 0.6678, 0.1644, 0.0611], ["S", 0.3352, 0.8316, 0.9999], ["S", 0.3354, 0.8321, 0.1233], ["Mo", 0.835, 0.4979, 0.0615], ["S", 0.5009, 0.1637, 0.9993], ["S", 0.5015, 0.1654, 0.1227], ["Mo", 0.0023, 0.8327, 0.0621], ["S", 0.6682, 0.4981, 0.0], ["S", 0.6676, 0.4977, 0.1229], ["Mo", 0.0021, 0.3314, 0.061], ["S", 0.6682, 0.9979, 0.9997], ["S", 0.6681, 0.9989, 0.123], ["O", 0.4344, 0.699, 0.8334], ["N", 0.4915, 0.4626, 0.881], ["N", 0.7515, 0.5463, 0.5996], ["Hf", 0.887, 0.3057, 0.3438], ["Hf", 0.8768, 0.2969, 0.4665], ["N", 0.2177, 0.7873, 0.4649], ["O", 0.7318, 0.0148, 0.8087], ["Hf", 0.2108, 0.2686, 0.5142], ["N", 0.8083, 0.5202, 0.4302], ["O", 0.6085, 0.2062, 0.7196], ["N", 0.1576, 0.0634, 0.4672], ["Hf", 0.4928, 0.6439, 0.3662], ["O", 0.3042, 0.7247, 0.5637], ["N", 0.7097, 0.3165, 0.5187], ["O", 0.1048, 0.3256, 0.5731], ["N", 0.9116, 0.8825, 0.8741], ["Hf", 0.8394, 0.5398, 0.5257], ["Hf", 0.0542, 0.1915, 0.633], ["Hf", 0.1517, 0.8963, 0.5075], ["Hf", 0.9687, 0.4711, 0.6974], ["O", 0.956, 0.7384, 0.4779], ["O", 0.9745, 0.972, 0.6424], ["Hf", 0.4528, 0.9961, 0.7107], ["O", 0.3897, 0.5649, 0.6237], ["Hf", 0.8823, 0.7554, 0.6218], ["O", 0.8415, 0.1124, 0.6306], ["O", 0.2882, 0.0162, 0.684], ["N", 0.2438, 0.2177, 0.2359], ["N", 0.9985, 0.4977, 0.509], ["N", 0.4266, 0.337, 0.5574], ["Hf", 0.0966, 0.9789, 0.71], ["O", 0.0245, 0.7559, 0.5698], ["Hf", 0.7793, 0.7133, 0.4343], ["Hf", 0.6947, 0.4437, 0.3649], ["O", 0.8018, 0.1261, 0.5167], ["Hf", 0.1798, 0.2708, 0.3039], ["O", 0.6579, 0.605, 0.364], ["O", 0.3289, 0.0079, 0.3736], ["O", 0.927, 0.8607, 0.3844], ["O", 0.0429, 0.9066, 0.7835], ["Hf", 0.5518, 0.8339, 0.7778], ["O", 0.8291, 0.3425, 0.6321], ["O", 0.3366, 0.6456, 0.4105], ["Hf", 0.3409, 0.1623, 0.6063], ["N", 0.5343, 0.2787, 0.3982], ["O", 0.2443, 0.2217, 0.6628], ["O", 0.54, 0.176, 0.6171], ["Hf", 0.212, 0.4302, 0.419], ["O", 0.3565, 0.7906, 0.7492], ["Hf", 0.0352, 0.6227, 0.4269], ["N", 0.3558, 0.3535, 0.4529], ["O", 0.1493, 0.1218, 0.5725], ["Hf", 0.4933, 0.7809, 0.6153], ["Hf", 0.5197, 0.083, 0.4154], ["Hf", 0.3493, 0.433, 0.6915], ["O", 0.076, 0.5945, 0.7548], ["Hf", 0.5393, 0.3411, 0.4865], ["O", 0.5991, 0.963, 0.5742], ["O", 0.2625, 0.5135, 0.4999], ["N", 0.9797, 0.0855, 0.7308], ["O", 0.3749, 0.8477, 0.6516], ["Hf", 0.7903, 0.9497, 0.6816], ["O", 0.9956, 0.2527, 0.2964], ["Hf", 0.2283, 0.6675, 0.8071], ["Hf", 0.8969, 0.978, 0.8072], ["O", 0.8486, 0.9081, 0.4802], ["N", 0.0212, 0.781, 0.6786], ["Hf", 0.7159, 0.1789, 0.5798], ["N", 0.0251, 0.4365, 0.3991], ["O", 0.855, 0.5838, 0.8939], ["O", 0.1561, 0.7541, 0.8553], ["Hf", 0.395, 0.4909, 0.8153], ["Hf", 0.6665, 0.4651, 0.8522], ["O", 0.7398, 0.8178, 0.7545], ["Hf", 0.1416, 0.5198, 0.5628], ["N", 0.32, 0.4407, 0.3473], ["O", 0.4835, 0.6142, 0.742], ["Hf", 0.676, 0.9107, 0.5033], ["O", 0.1134, 0.3707, 0.6857], ["O", 0.805, 0.6296, 0.8014], ["N", 0.0491, 0.246, 0.4596], ["O", 0.1905, 0.4689, 0.8207], ["O", 0.5482, 0.7237, 0.5421], ["Hf", 0.1194, 0.9079, 0.3442], ["O", 0.7937, 0.3964, 0.311], ["O", 0.5591, 0.4506, 0.7849], ["Hf", 0.3595, 0.7341, 0.4828], ["Hf", 0.5621, 0.5487, 0.5851], ["O", 0.6585, 0.5608, 0.5042], ["N", 0.7449, 0.182, 0.4017], ["Hf", 0.3146, 0.1829, 0.4084], ["O", 0.5132, 0.0088, 0.7873], ["O", 0.6791, 0.2945, 0.8436], ["O", 0.4231, 0.1204, 0.4759], ["O", 0.8943, 0.3056, 0.7521], ["O", 0.1204, 0.9181, 0.2684], ["N", 0.5349, 0.4492, 0.6694], ["O", 0.2709, 0.9668, 0.5758], ["O", 0.5289, 0.7849, 0.3135], ["O", 0.5271, 0.9287, 0.4636], ["O", 0.6027, 0.9316, 0.6972], ["O", 0.095, 0.5849, 0.6333], ["Hf", 0.7027, 0.1885, 0.7878], ["N", 0.2804, 0.3334, 0.7623], ["Hf", 0.1824, 0.7989, 0.629], ["O", 0.0659, 0.7139, 0.3584], ["Hf", 0.9799, 0.757, 0.8431], ["O", 0.7986, 0.5027, 0.7109], ["Hf", 0.6626, 0.3679, 0.6574], ["Hf", 0.9967, 0.0522, 0.4278], ["O", 0.0134, 0.1792, 0.8373], ["N", 0.1406, 0.1207, 0.3599], ["N", 0.693, 0.7625, 0.6375], ["O", 0.6123, 0.7505, 0.4344], ["Hf", 0.0833, 0.2943, 0.7664], ["Hf", 0.6769, 0.6009, 0.7352], ["H", 0.4867, 0.7989, 0.2826], ["H", 0.1874, 0.2036, 0.2023], ["H", 0.3418, 0.2423, 0.2247], ["H", 0.1567, 0.008, 0.2501], ["H", 0.473, 0.4813, 0.9187], ["H", 0.8685, 0.8711, 0.9105], ["H", 0.886, 0.5701, 0.9281], ["H", 0.0389, 0.2079, 0.8735]]}, "structure_after_r2scan": {"lattice_angstrom": [[11.0, 0.0, 0.0], [-5.5, 9.526, 0.0], [0.0, 0.0, 25.225]], "sites_fractional": [["Mo", 0.1948, 0.6067, 0.0598], ["S", 0.8612, 0.2736, 0.9978], ["S", 0.8612, 0.2736, 0.1217], ["Mo", 0.3606, 0.94, 0.0597], ["S", 0.0282, 0.6071, 0.9983], ["S", 0.0278, 0.6066, 0.1218], ["Mo", 0.1942, 0.1064, 0.0595], ["S", 0.8602, 0.7731, 0.9991], ["S", 0.8614, 0.7736, 0.1224], ["Mo", 0.3612, 0.4403, 0.0598], ["S", 0.027, 0.1066, 0.9979], ["S", 0.0281, 0.1073, 0.1217], ["Mo", 0.5277, 0.7743, 0.0605], ["S", 0.1948, 0.4403, 0.9977], ["S", 0.1947, 0.4401, 0.1218], ["Mo", 0.5279, 0.2727, 0.0593], ["S", 0.1937, 0.9395, 0.9976], ["S", 0.1947, 0.9407, 0.1218], ["Mo", 0.6943, 0.6066, 0.0606], ["S", 0.3608, 0.273, 0.9976], ["S", 0.3625, 0.2733, 0.1206], ["Mo", 0.8607, 0.9401, 0.0604], ["S", 0.529, 0.6091, 0.9991], ["S", 0.527, 0.6065, 0.1224], ["Mo", 0.6946, 0.1069, 0.0598], ["S", 0.3615, 0.7734, 0.998], ["S", 0.3604, 0.7738, 0.122], ["Mo", 0.8609, 0.4399, 0.0599], ["S", 0.5277, 0.1059, 0.9975], ["S", 0.5275, 0.1065, 0.1215], ["Mo", 0.0279, 0.7738, 0.0602], ["S", 0.6934, 0.44, 0.9982], ["S", 0.6939, 0.4388, 0.1219], ["Mo", 0.0279, 0.2739, 0.0598], ["S", 0.6943, 0.9398, 0.9981], ["S", 0.6945, 0.941, 0.1222], ["O", 0.427, 0.7171, 0.8338], ["N", 0.486, 0.4757, 0.8799], ["N", 0.7431, 0.5639, 0.5994], ["Hf", 0.8772, 0.3221, 0.3446], ["Hf", 0.8677, 0.3108, 0.4672], ["N", 0.2094, 0.8065, 0.4642], ["O", 0.7252, 0.0352, 0.8095], ["Hf", 0.1995, 0.2813, 0.5147], ["N", 0.8011, 0.5402, 0.4286], ["O", 0.6048, 0.2268, 0.72], ["N", 0.1481, 0.0825, 0.4676], ["Hf", 0.4821, 0.6597, 0.3673], ["O", 0.2956, 0.743, 0.564], ["N", 0.7027, 0.3318, 0.5189], ["O", 0.095, 0.3408, 0.5738], ["N", 0.9087, 0.901, 0.8747], ["Hf", 0.8343, 0.5597, 0.5264], ["Hf", 0.0452, 0.2075, 0.6333], ["Hf", 0.1431, 0.9143, 0.5075], ["Hf", 0.9607, 0.4904, 0.6965], ["O", 0.9484, 0.7549, 0.4782], ["O", 0.9638, 0.9868, 0.6442], ["Hf", 0.4487, 0.0175, 0.7099], ["O", 0.3781, 0.5796, 0.6231], ["Hf", 0.8766, 0.7718, 0.6237], ["O", 0.8329, 0.1284, 0.6319], ["O", 0.2818, 0.0324, 0.6837], ["N", 0.2484, 0.2426, 0.2386], ["N", 0.9914, 0.5145, 0.5095], ["N", 0.419, 0.351, 0.558], ["Hf", 0.0922, 0.9996, 0.7103], ["O", 0.016, 0.7738, 0.5704], ["Hf", 0.7703, 0.7297, 0.4342], ["Hf", 0.685, 0.4611, 0.3642], ["O", 0.7928, 0.1402, 0.5177], ["Hf", 0.1716, 0.2884, 0.3056], ["O", 0.6467, 0.6214, 0.3645], ["O", 0.3229, 0.0265, 0.3725], ["O", 0.9207, 0.8758, 0.3847], ["O", 0.0378, 0.927, 0.784], ["Hf", 0.5426, 0.8546, 0.7786], ["O", 0.8221, 0.3599, 0.6321], ["O", 0.3252, 0.662, 0.4108], ["Hf", 0.3325, 0.1779, 0.6073], ["N", 0.5295, 0.2972, 0.4004], ["O", 0.2334, 0.2348, 0.6642], ["O", 0.5319, 0.1893, 0.6189], ["Hf", 0.2035, 0.4474, 0.4204], ["O", 0.3472, 0.8114, 0.7512], ["Hf", 0.0276, 0.6407, 0.4257], ["N", 0.3458, 0.3701, 0.4536], ["O", 0.1401, 0.1359, 0.574], ["Hf", 0.4877, 0.7961, 0.6174], ["Hf", 0.5111, 0.098, 0.4158], ["Hf", 0.3396, 0.449, 0.6909], ["O", 0.0688, 0.6081, 0.7558], ["Hf", 0.5341, 0.3571, 0.4865], ["O", 0.5923, 0.9767, 0.5759], ["O", 0.2556, 0.5313, 0.5005], ["N", 0.971, 0.1028, 0.7324], ["O", 0.3682, 0.8621, 0.6531], ["Hf", 0.7828, 0.9678, 0.6835], ["O", 0.9865, 0.2671, 0.2983], ["Hf", 0.2202, 0.6836, 0.8082], ["Hf", 0.8887, 0.9968, 0.8077], ["O", 0.8391, 0.9236, 0.4795], ["N", 0.0185, 0.8005, 0.6794], ["Hf", 0.7072, 0.1935, 0.5808], ["N", 0.014, 0.4509, 0.4003], ["O", 0.8478, 0.603, 0.8932], ["O", 0.1444, 0.7653, 0.8571], ["Hf", 0.3875, 0.5091, 0.8148], ["Hf", 0.6614, 0.4842, 0.8486], ["O", 0.7289, 0.8366, 0.7569], ["Hf", 0.1349, 0.5362, 0.563], ["N", 0.3097, 0.4566, 0.3485], ["O", 0.4717, 0.6306, 0.7411], ["Hf", 0.6672, 0.9263, 0.504], ["O", 0.1051, 0.3866, 0.686], ["O", 0.7977, 0.6516, 0.7994], ["N", 0.0386, 0.261, 0.4606], ["O", 0.1828, 0.4852, 0.8223], ["O", 0.547, 0.7401, 0.5446], ["Hf", 0.1141, 0.9258, 0.344], ["O", 0.7842, 0.412, 0.311], ["O", 0.5517, 0.4715, 0.7833], ["Hf", 0.3495, 0.7525, 0.483], ["Hf", 0.5521, 0.5624, 0.5841], ["O", 0.6503, 0.5755, 0.5043], ["N", 0.7364, 0.1965, 0.4022], ["Hf", 0.3074, 0.2008, 0.4093], ["O", 0.5071, 0.0298, 0.787], ["O", 0.6787, 0.3161, 0.8435], ["O", 0.4114, 0.1348, 0.4756], ["O", 0.8868, 0.3245, 0.7514], ["O", 0.1159, 0.9379, 0.2676], ["N", 0.5245, 0.4638, 0.6689], ["O", 0.2648, 0.9844, 0.5754], ["O", 0.5173, 0.8001, 0.3139], ["O", 0.5175, 0.9463, 0.4653], ["O", 0.5944, 0.9489, 0.6982], ["O", 0.0889, 0.6025, 0.6338], ["Hf", 0.6976, 0.2075, 0.7877], ["N", 0.271, 0.3513, 0.7627], ["Hf", 0.1793, 0.8173, 0.6285], ["O", 0.0635, 0.7323, 0.3569], ["Hf", 0.973, 0.7749, 0.8411], ["O", 0.7912, 0.5239, 0.7097], ["Hf", 0.6549, 0.3853, 0.6573], ["Hf", 0.987, 0.0687, 0.4272], ["O", 0.0008, 0.1983, 0.8383], ["N", 0.133, 0.1369, 0.3604], ["N", 0.6841, 0.7734, 0.6444], ["O", 0.6013, 0.7667, 0.435], ["Hf", 0.0746, 0.3143, 0.7671], ["Hf", 0.6669, 0.6229, 0.7326], ["H", 0.4561, 0.8143, 0.2909], ["H", 0.1943, 0.2156, 0.204], ["H", 0.3499, 0.2757, 0.2298], ["H", 0.1624, 0.0308, 0.2513], ["H", 0.4562, 0.4781, 0.9177], ["H", 0.8553, 0.885, 0.9091], ["H", 0.8907, 0.5682, 0.9176], ["H", 0.0433, 0.2269, 0.8727]]}, "definitions": "The barrier for holes is the channel's valence edge less the insulator's, and that for electrons is the insulator's conduction edge less the channel's. By our own rule, the glass's valence edge passes over one filled level for every 20 anions, which in oxides usually puts it 0.2 to 0.7 eV under the highest, and with nitrogen can put it further. Its conduction edge passes over up to as many empty levels that are spread over fewer than ten atoms.", "run_times": ["r²SCAN and HSE06 on the channel in our DFT code, 2 runs (3 to 12 atoms): 8 to 30 s each on 16 vCPUs (AMD EPYC, Intel Xeon).", "melt, quench and vibrations of the glass with PET-MAD, 6 runs (104 atoms): 945 to 2,884 s each on 4 vCPUs (AMD EPYC, Intel Xeon).", "r²SCAN relaxation of the glass in our DFT code, 6 runs (104 atoms): 218 to 362 s each on 16 vCPUs (AMD EPYC, Intel Xeon).", "levels of the glass in our DFT code, once with HSE06 and twice with dielectric-dependent PBE0, 6 runs (104 atoms): 527 to 971 s each on 16 vCPUs (AMD EPYC, Intel Xeon).", "melt and quench of the film with PET-MAD, 16 runs (124 atoms): 1,357 to 2,282 s each on 4 vCPUs (AMD EPYC).", "relaxation of the sheet on the film with PET-MAD and D3, 16 runs (160 atoms): 443 to 785 s each on 4 vCPUs (AMD EPYC).", "r²SCAN+rVV10 relaxation of the stack in our DFT code, 16 runs (160 atoms): 95 to 432 s each on 16 vCPUs (AMD EPYC, Intel Xeon)."]}